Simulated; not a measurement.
{"formula": "Au3Sn2Bi2", "space_group": "C2/m", "property": "Mössbauer parameters", "of": {"nucleus": "119Sn"}, "method": {"name": "r²SCAN+rVV10", "program": "dft", "known_error": "In our tests its isomer shifts missed 27 measured ones by 0.12 mm/s on average, and its splittings were typically a quarter off, and too large for tin(II)."}, "notes": ["The parameters are for atoms at rest. Velocities are for the γ ray of 23.87 keV. The splitting has the sign of eQVzz, for the excited level's tabulated quadrupole moment Q of −132 mb (Stone, IAEA, INDC(NDS)-0833, 2021).", "The isomer shift is against CaSnO₃ or SnO₂, from the density at the nucleus by a straight line that is fitted to the measured shifts of 27 sites. How well it ranks similar crystals hasn't been tested.", "Spin–orbit coupling is left out, which can move the gradients at and beside Au, Sn and Bi. In our tests it moved some heavy elements' by next to nothing, and Bi's in Bi₂Se₃ by over half."], "values": {"sites": {"Sn": {"isomer_shift_mm_per_s": 2.23, "quadrupole_splitting_mm_per_s": -0.79, "Vzz_1e21_V_per_m2": 8.88, "asymmetry": 0.66, "Vzz_axis": "at 55° to its shortest bond (to Au)"}}}, "structure": {"cell": {"a": 13.621, "b": 4.376, "c": 5.981, "beta": 91.69}, "sites": [["Au", "2a", 0, 0, 0], ["Au", "4i", 0.1721, 0, 0.7434], ["Sn", "4i", 0.4553, 0, 0.2755], ["Bi", "4i", 0.1951, 0, 0.2612]], "relaxed_in": "r²SCAN+rVV10", "starting_structure": "a calculated one from the Alexandria database"}, "ground_state": {"method": "r²SCAN+rVV10", "program": "dft", "energy_above_hull_meV_per_atom": 27, "magnetic_order": "none"}, "notes_on_the_results": {"notes": ["By Löwdin's projections, Sn's valence shell holds 1.62 s and 2.69 p electrons, of which the p orbital along the axis of Vzz holds 0.83 electrons, and the two across it 0.93 each on average. These counts move charge from anions to cations, so they compare only between sites with like neighbours, and to about 0.03 electron. In our tests an imbalance of under 0.2 electron followed the gradient poorly. In a few test crystals an s electron was worth about +3.6 mm/s of shift, and a p electron −0.4."]}, "run_times": {"this_property": ["r²SCAN+rVV10 single point with electric field gradients, 2 runs (7 atoms): 21 s (1,050 k-points) and 35 s (2,240 k-points) on 16 vCPUs (AMD EPYC).", "r²SCAN+rVV10 single point (7 atoms, 540 k-points): 18 s on 16 vCPUs (AMD EPYC).", "Together these used 20 vCPU-minutes."]}}